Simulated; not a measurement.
{"material": "amorphous SiO₂/largely crystalline HfO₂ with an oxide layer of 75% Sc and 25% Ga", "family": "dipole layers between amorphous silica and largely crystalline hafnia", "design": {"dopant": "Ga", "codopant": "Sc", "share": 75}, "added_cations_1e14_per_cm2": {"Ga": 1.81, "Sc": 5.44}, "method": "Learned potentials made this structure. NEP89 quenched the two films, and PET-MAD relaxed them, and then, with every mass set to 25 u, melted the middle of the stack at 5000 K, held it at 3200 K for 4.5 ps, cooled it to 1400 K in 9 ps and then to 100 K, and relaxed it. r²SCAN at 500 eV (PAW, Γ point, dipole correction) then relaxed it for up to 12 steps, towards 0.12 eV/Å. Atoms tagged 0 stayed where the potentials put them, and those tagged 2 moved as one body. The undoped stacks' and crystalline oxides' values were calculated beforehand in the DFT code, with the same PAW files. A threshold shift is the vacuum step of a blank, which is the same stack with a layer of HfO₂, less this stack's.", "check_against_measurements": "This method missed its check: for six elements, differences between mean shifts were 0.32 V off, where 0.25 was allowed and predicting no change gives 0.44. That supports a large change's direction, and not its size. The other quantities are unchecked. No measured shift was compared for Ga. Measured with Sc alone, in other stacks: −0.05 V for a whole film of its oxide, with fixed charge taken out (Adachi et al., ECS Transactions 11(4), 157, 2007).", "limits": "There is no silicon channel, gate metal or fixed charge, and the layer was put at the interface by hand. The potentials have no explicit long-range electrostatics. PET-MAD's energies favour large dipoles more than r²SCAN's do, so it probably exaggerates differences between layers. The slab's free faces can set its gap. The melt's height is fixed by an assumed volume for each oxide, which the added thickness mostly repeats.", "note": "This is one small glass. Its step scatters from glass to glass by 0.6 to 1.2 V, depending on the layer, so only the mean of many is a prediction. A state's shares are as the DFT code divides it among the atoms, and another division would give other shares.", "zero_of_the_shifts": "The blank only adds HfO₂ to HfO₂, which should shift nothing, yet its vacuum step lies 0.26 ± 0.05 V from that of the stack with no layer, for an unknown cause. So the zero of these shifts is unsure by about that much, and those from the blank were mostly more negative than the measured ones. This layer's mean shift is negative from the blank and positive from the stack with no layer, so the calculation doesn't show which way it moves a threshold.", "threshold_shift_of_all_cells_V": {"mean": -0.206, "standard_error": 0.065, "cells": 125, "mean_from_the_stack_with_no_layer": 0.062}, "r2SCAN": {"vacuum_step_hafnia_less_silica_eV": -1.656, "slab_gap_eV": 4.211, "highest_filled_state_shares": {"O": 0.93, "Si": 0.02, "Hf": 0.02, "Ga": 0.0, "Sc": 0.03}, "lowest_empty_state_shares": {"O": 0.37, "Si": 0.0, "Hf": 0.47, "Ga": 0.0, "Sc": 0.15}, "threshold_shift_V": 0.029, "largest_force_left_eV_per_angstrom": 0.084, "dopants": {"Ga": {"effective_coordination_number": 4.76, "oxygen_bond_angstrom": 1.915, "share_of_its_oxygens_on_Si": 0.4, "share_of_its_oxygens_on_Hf": 0.7}, "Sc": {"effective_coordination_number": 4.86, "oxygen_bond_angstrom": 2.071, "share_of_its_oxygens_on_Si": 0.48, "share_of_its_oxygens_on_Hf": 0.59}}, "Si_O_Si_bridges": 39, "oxygens_on_one_Si": 18, "O_O_bonds": 0}, "structure_from_the_learned_potentials": {"cell_angstrom": [10.5, 10.5, 29.0], "elements": "O O O Si O Si Si Si O O O O O O Si O Si Si O O O O O O Si O Si O O Si Si Si O Si O O O Si Si O O O O O O O O Si O O O Si O Si O O O O O O Si O Si O Si O Si O Si O Si O O O O O O O Hf O O O O O O Hf Hf Hf O Hf O Hf O O Hf O O O O O O O O O O Hf O O Hf O O O O Hf O Hf Hf O O O O Hf O Hf O O Hf O O O Hf Hf O O Hf Hf Hf Hf O Hf Hf O O Hf O O O Ga O O Sc O Ga O Sc Sc O Sc Sc Sc O O O O", "tags": "10100011111111100111100011000101010111110011101110101110000000100111000011211211212212221111122212121121122211221111222221211221111121222221222111111111111111111111", "positions_angstrom": [[5.378, 7.686, 11.861], [4.009, 0.845, 5.972], [10.035, 6.638, 12.432], [4.506, 9.771, 6.087], [3.148, 3.468, 6.439], [2.521, 4.906, 7.036], [2.89, 5.047, 9.939], [9.244, 2.959, 9.447], [3.549, 0.678, 13.386], [1.6, 3.878, 12.414], [6.279, 9.476, 14.54], [1.424, 9.745, 13.851], [1.446, 5.637, 10.378], [7.473, 9.369, 12.344], [6.042, 2.529, 16.161], [4.399, 2.02, 8.332], [7.486, 9.611, 6.278], [4.319, 2.552, 9.849], [5.024, 5.648, 13.958], [4.375, 1.371, 10.948], [8.209, 0.843, 10.922], [7.993, 0.663, 6.137], [10.472, 0.589, 6.521], [8.596, 8.468, 5.864], [7.687, 9.837, 10.771], [6.753, 5.801, 10.616], [9.773, 7.464, 6.42], [3.448, 8.718, 5.376], [9.188, 4.302, 8.549], [4.539, 1.656, 12.544], [3.411, 1.947, 7.034], [9.433, 6.663, 13.985], [0.634, 7.739, 5.53], [0.619, 2.738, 11.904], [2.069, 1.305, 7.693], [1.312, 1.257, 12.049], [1.932, 7.591, 16.189], [7.072, 10.412, 13.533], [0.967, 6.72, 11.582], [8.1, 3.384, 10.52], [2.666, 6.396, 6.328], [0.243, 10.16, 8.917], [8.768, 8.849, 10.069], [2.989, 3.434, 10.153], [9.816, 2.767, 12.925], [9.349, 5.873, 6.347], [6.219, 9.765, 10.028], [1.917, 0.709, 13.442], [0.7, 8.01, 10.553], [8.902, 1.745, 8.415], [5.612, 3.499, 10.05], [9.834, 4.478, 7.061], [4.098, 5.82, 10.708], [6.761, 4.24, 10.868], [0.062, 2.79, 10.359], [1.863, 9.152, 7.216], [10.144, 7.732, 7.997], [6.03, 9.548, 5.505], [9.42, 3.087, 6.255], [0.948, 4.583, 7.21], [9.185, 1.55, 6.815], [3.348, 5.159, 8.393], [5.433, 6.778, 10.547], [7.209, 9.273, 7.841], [2.166, 7.961, 6.101], [6.854, 3.901, 12.458], [10.235, 8.658, 9.393], [7.744, 6.4, 13.992], [1.078, 0.036, 7.577], [4.611, 9.432, 7.684], [5.838, 8.989, 8.639], [5.655, 7.423, 9.028], [9.636, 3.342, 16.357], [2.414, 4.333, 15.18], [1.585, 4.201, 23.572], [0.456, 4.135, 19.903], [5.247, 5.914, 17.976], [4.024, 0.692, 23.622], [9.954, 0.619, 18.111], [8.055, 4.519, 19.129], [1.62, 2.454, 21.615], [4.552, 7.974, 15.521], [1.584, 0.701, 23.568], [6.836, 7.695, 23.573], [7.019, 3.408, 15.186], [5.461, 4.195, 22.099], [0.213, 4.197, 22.096], [8.13, 5.944, 23.196], [8.711, 2.093, 18.765], [6.874, 2.564, 19.416], [3.056, 0.253, 16.289], [1.699, 5.884, 19.428], [0.401, 7.653, 19.997], [4.027, 4.194, 23.623], [5.461, 0.693, 22.1], [9.274, 0.696, 23.624], [0.649, 9.334, 17.889], [1.622, 9.445, 21.614], [5.244, 9.029, 17.831], [9.277, 4.196, 23.622], [8.548, 9.748, 18.615], [10.115, 0.342, 16.105], [9.593, 2.448, 21.806], [3.023, 0.592, 19.591], [9.788, 8.075, 14.826], [8.128, 9.443, 23.198], [9.598, 9.449, 21.809], [4.345, 2.443, 21.809], [6.634, 9.308, 19.266], [5.618, 4.145, 19.985], [6.871, 5.946, 21.613], [9.596, 5.946, 21.803], [2.854, 7.759, 19.064], [3.099, 4.801, 13.378], [5.682, 7.702, 20.075], [9.73, 3.889, 18.228], [8.127, 2.446, 23.199], [4.346, 9.442, 21.806], [6.872, 9.44, 21.615], [6.836, 4.198, 23.569], [1.586, 7.694, 23.566], [2.753, 2.206, 16.162], [1.622, 5.942, 21.61], [0.765, 9.158, 15.584], [2.97, 4.325, 19.867], [4.346, 5.943, 21.806], [0.21, 0.699, 22.099], [6.099, 0.722, 19.807], [0.884, 2.285, 17.914], [2.763, 5.559, 17.645], [1.924, 9.504, 19.564], [2.103, 2.39, 19.544], [9.278, 7.694, 23.619], [0.456, 0.612, 19.937], [0.213, 7.695, 22.094], [5.464, 7.693, 22.099], [2.877, 5.943, 23.195], [2.876, 2.445, 23.198], [4.026, 7.693, 23.623], [6.66, 5.978, 19.469], [2.878, 9.442, 23.197], [6.87, 2.444, 21.616], [6.833, 0.694, 23.569], [3.88, 7.338, 17.274], [7.832, 7.376, 18.725], [8.316, 0.855, 13.947], [10.206, 5.562, 14.844], [6.65, 4.795, 14.072], [6.018, 3.182, 17.679], [2.152, 6.536, 12.698], [4.974, 10.031, 16.076], [0.093, 5.872, 17.94], [4.273, 4.335, 18.449], [1.382, 1.768, 14.603], [8.018, 2.16, 12.326], [9.694, 7.869, 18.47], [6.391, 0.972, 16.36], [5.74, 7.579, 13.79], [1.21, 5.692, 16.075], [9.79, 2.033, 14.934], [6.076, 1.139, 12.926], [4.544, 2.606, 15.533], [3.421, 2.758, 17.982], [4.238, 3.193, 12.846]]}, "structure_after_r2SCAN": {"cell_angstrom": [10.5, 10.5, 29.0], "elements": "O O O Si O Si Si Si O O O O O O Si O Si Si O O O O O O Si O Si O O Si Si Si O Si O O O Si Si O O O O O O O O Si O O O Si O Si O O O O O O Si O Si O Si O Si O Si O Si O O O O O O O Hf O O O O O O Hf Hf Hf O Hf O Hf O O Hf O O O O O O O O O O Hf O O Hf O O O O Hf O Hf Hf O O O O Hf O Hf O O Hf O O O Hf Hf O O Hf Hf Hf Hf O Hf Hf O O Hf O O O Ga O O Sc O Ga O Sc Sc O Sc Sc Sc O O O O", "tags": "10100011111111100111100011000101010111110011101110101110000000100111000011211211212212221111122212121121122211221111222221211221111121222221222111111111111111111111", "positions_angstrom": [[5.343, 7.636, 11.854], [4.009, 0.845, 5.972], [9.951, 6.57, 12.352], [4.506, 9.771, 6.087], [3.148, 3.468, 6.439], [2.521, 4.906, 7.036], [2.871, 5.028, 9.926], [9.224, 2.956, 9.432], [3.428, 0.363, 13.18], [1.551, 3.635, 12.378], [6.165, 9.303, 14.461], [1.274, 9.425, 13.618], [1.413, 5.575, 10.352], [7.5, 9.248, 12.295], [5.913, 2.087, 16.084], [4.399, 2.02, 8.332], [7.486, 9.611, 6.278], [4.297, 2.522, 9.846], [4.919, 5.446, 13.954], [4.303, 1.28, 10.868], [8.204, 0.777, 10.883], [7.993, 0.663, 6.137], [10.472, 0.589, 6.521], [8.596, 8.468, 5.864], [7.699, 9.767, 10.744], [6.73, 5.761, 10.613], [9.773, 7.464, 6.42], [3.448, 8.718, 5.376], [9.188, 4.302, 8.549], [4.442, 1.428, 12.477], [3.411, 1.947, 7.034], [9.361, 6.484, 13.911], [0.634, 7.739, 5.53], [0.559, 2.528, 11.823], [2.069, 1.305, 7.693], [1.212, 1.019, 11.84], [1.838, 7.206, 16.051], [6.982, 10.235, 13.467], [0.917, 6.64, 11.561], [8.087, 3.35, 10.522], [2.666, 6.396, 6.328], [0.243, 10.16, 8.917], [8.776, 8.794, 10.038], [2.986, 3.422, 10.159], [9.757, 2.524, 12.836], [9.349, 5.873, 6.347], [6.214, 9.738, 10.034], [1.796, 0.372, 13.198], [0.711, 7.964, 10.544], [8.902, 1.745, 8.415], [5.597, 3.443, 10.082], [9.834, 4.478, 7.061], [4.079, 5.796, 10.69], [6.747, 4.202, 10.87], [0.058, 2.748, 10.291], [1.863, 9.152, 7.216], [10.144, 7.732, 7.997], [6.03, 9.548, 5.505], [9.42, 3.087, 6.255], [0.948, 4.583, 7.21], [9.185, 1.55, 6.815], [3.348, 5.159, 8.393], [5.415, 6.748, 10.528], [7.209, 9.273, 7.841], [2.166, 7.961, 6.101], [6.796, 3.81, 12.448], [10.255, 8.643, 9.389], [7.665, 6.199, 13.98], [1.078, 0.036, 7.577], [4.611, 9.432, 7.684], [5.838, 8.989, 8.639], [5.655, 7.423, 9.028], [9.641, 3.165, 16.137], [2.376, 3.916, 15.122], [1.384, 3.799, 23.374], [0.266, 3.74, 19.712], [5.069, 5.564, 17.77], [3.823, 0.29, 23.424], [9.734, 0.208, 17.936], [7.852, 4.108, 18.936], [1.419, 2.052, 21.417], [4.408, 7.8, 15.398], [1.383, 0.299, 23.37], [6.636, 7.293, 23.375], [6.748, 3.103, 15.122], [5.261, 3.793, 21.901], [0.012, 3.795, 21.898], [7.929, 5.542, 22.998], [8.492, 1.717, 18.495], [6.662, 2.167, 19.208], [2.645, -0.258, 16.117], [1.519, 5.523, 19.247], [0.192, 7.267, 19.792], [3.826, 3.792, 23.425], [5.26, 0.291, 21.902], [9.074, 0.295, 23.426], [0.467, 8.948, 17.716], [1.421, 9.043, 21.416], [5.02, 8.736, 17.688], [9.076, 3.794, 23.424], [8.363, 9.333, 18.438], [10.051, 0.054, 15.949], [9.392, 2.046, 21.608], [2.805, 0.221, 19.389], [9.74, 7.808, 14.843], [7.927, 9.042, 23.0], [9.397, 9.047, 21.611], [4.144, 2.042, 21.611], [6.45, 8.925, 19.088], [5.417, 3.76, 19.798], [6.671, 5.544, 21.415], [9.395, 5.544, 21.605], [2.671, 7.393, 18.902], [3.01, 4.553, 13.341], [5.499, 7.309, 19.875], [9.551, 3.501, 18.054], [7.926, 2.044, 23.001], [4.146, 9.041, 21.608], [6.672, 9.038, 21.417], [6.635, 3.796, 23.371], [1.385, 7.292, 23.368], [2.548, 1.772, 15.994], [1.422, 5.54, 21.412], [0.827, 8.914, 15.479], [2.777, 3.938, 19.694], [4.146, 5.541, 21.608], [0.01, 0.297, 21.901], [5.901, 0.33, 19.647], [0.664, 1.888, 17.749], [2.604, 5.196, 17.501], [1.714, 9.126, 19.383], [1.893, 2.024, 19.358], [9.077, 7.292, 23.421], [0.231, 0.212, 19.757], [0.012, 7.293, 21.896], [5.264, 7.291, 21.901], [2.676, 5.541, 22.997], [2.676, 2.043, 23.0], [3.826, 7.291, 23.425], [6.475, 5.588, 19.263], [2.677, 9.04, 22.999], [6.669, 2.042, 21.418], [6.632, 0.292, 23.371], [3.718, 7.029, 17.115], [7.646, 6.971, 18.505], [8.17, 0.727, 13.922], [10.145, 5.281, 14.616], [6.544, 4.601, 14.092], [5.708, 2.846, 17.528], [2.064, 6.333, 12.7], [4.804, 9.822, 15.96], [-0.07, 5.503, 17.769], [4.067, 3.977, 18.252], [1.28, 1.43, 14.378], [7.905, 2.041, 12.289], [9.509, 7.455, 18.207], [6.445, 0.615, 16.466], [5.635, 7.384, 13.771], [1.043, 5.291, 15.944], [9.742, 1.742, 14.803], [5.982, 0.933, 12.835], [4.44, 1.692, 15.445], [3.182, 2.399, 17.768], [4.17, 2.944, 12.907]]}, "run_times": ["melt and quench of 2 cells with the learned potential PET-MAD, 64 runs (164 atoms): 4,152 to 5,146 s each on 4 vCPUs (AMD EPYC).", "r²SCAN relaxation, 127 runs (164 atoms): 97 to 1,127 s each on 16 vCPUs (AMD EPYC, Intel Xeon).", "HSE06 single point, 4 runs (164 atoms): 407 to 981 s each on 16 vCPUs (AMD EPYC, Intel Xeon)."]}